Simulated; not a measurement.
{"formula": "Cd4TeSe3", "space_group": "Pmm2", "property": "point defect", "of": {"defect": "Se vacancy", "site": ["Se", "2g", 0, 0.2585, 0.7789]}, "method": {"name": "DD-RSH-CAM supercell at one k-point, with the atoms held where r²SCAN+rVV10 left them after a search in PBEsol, and corrected for its size", "program": "VASP 6.6.1, with our DFT code for the band gap and the permittivities, and pydefect 0.10.1 for the correction", "known_error": "Seven anion vacancies' levels were 0.2 eV from measured ones on average."}, "notes": ["The remaining notes are on the crystal's structure and ground state.", "Without spin–orbit coupling, a narrow gap in r²SCAN+rVV10 of a compound of Sb, Te, Hg or Tl can be too wide as well as too narrow.", "With spin–orbit coupling a gap in r²SCAN+rVV10 is usually too narrow, so it needn't be nearer the real one than the gap without."], "caution": "Some of these results are doubtful; see the notes after them.", "values": {"host_band_gap_eV": 1.7, "stable_charges": [2, 0], "further_charges_may_be_stable": true, "transition_levels": [{"charges": "+2/0", "above_valence_band_eV": 1.22, "below_conduction_band_eV": 0.48}]}, "structure": {"cell": {"a": 4.391, "b": 8.786, "c": 6.187}, "sites": [["Cd", "1a", 0, 0, 0], ["Cd", "1b", 0, 0.5, 0.038], ["Cd", "2h", 0.5, 0.2616, 0.5377], ["Te", "1c", 0.5, 0, 0.2792], ["Se", "1d", 0.5, 0.5, 0.278], ["Se", "2g", 0, 0.2585, 0.7789]], "relaxed_in": "r²SCAN+rVV10", "starting_structure": "a calculated one from the Materials Project"}, "ground_state": {"method": "r²SCAN+rVV10", "program": "our DFT code", "energy_above_hull_meV_per_atom": 8, "magnetic_order": "none"}, "notes_on_the_results": {"notes": ["Charges from +2 to 0 were calculated, in a supercell of 48 atoms whose images lie 10.7 Å apart. There, at one mean-value k-point, away from Γ, VASP relaxed eight defect structures with PBEsol, and then, with r²SCAN+rVV10, the best at each charge that the defect held. A relaxation stops, often at its first step in the second functional, once it is predicted to gain under 4 meV more in the first or 8 meV in the second, and that gain is counted. One that runs out of steps may have up to 50 meV left. The size correction (after Kumagai and Oba) uses a static permittivity of 10.1 to 10.2 by axis. Of two sites it is on the one that is lowest at a charge of +2, by 0.19 eV in PBEsol. Its other charges were started only there, and on another site its levels may differ.", "VASP then ran DD-RSH-CAM on three of the defect's structures and on the perfect cell, with the atoms held. Those are the states that were stable in r²SCAN or might become so, and the hybrid hasn't tested any other charge. The valence-band top is the perfect cell's highest level, moved by r²SCAN's step from its k-point to the true top, and the gap of 1.7 eV is DD-RSH-CAM's by our DFT code. These values leave out spin–orbit coupling, which narrows the ground state's gap by 0.12 eV. DD-RSH-CAM's share of exact exchange falls from 100% at short range to 15% at long range, which is the inverse of the crystal's electronic permittivity, and is half way between at 0.4 Å.", "As the Fermi level rises through the gap, the defect's charge goes from +2 to 0. (+2/0) lies 1.22 eV above the valence-band top and 0.48 eV below the conduction-band bottom. It takes more than one electron at once (negative U), and there the charge +1 lies 0.42 eV higher. No negative state was found to be stable in the gap.", "Counting from the valence-band top, the study from r²SCAN+rVV10's energies, in HSE06's gap of 1.3 eV, has (+2/0) at 0.78 eV. That puts (+2/0) 0.50 eV below HSE06's conduction-band bottom.", "At a charge of +2, its 4 nearest Cd (at first 2.66 Å away) move about 0.7 Å outwards. At a charge of 0, its 4 nearest Cd (at first 2.66 Å away) move by up to 0.6 Å outwards and 0.8 Å inwards.", "No run was made at a negative charge, since the search stops where PBEsol shows no level of the defect's own for more electrons, so such a state isn't ruled out."]}, "run_times": {"this_property": ["Our DFT code, r²SCAN DFPT permittivity and Born charges with their ground state (8 atoms, 96 k-points, 350-point k-mesh for the density and further k-points of its own for the field's response): 79 s on 16 vCPUs (AMD EPYC).", "Our DFT code, RPA@r²SCAN dielectric matrix at one q-point with its ground state (8 atoms, 2 k-points, 996 empty bands, 150 eV screening cutoff): 17 s on 16 vCPUs (Intel Xeon).", "Our DFT code, DD-RSH-CAM single point (8 atoms, 90 k-points): 2.1 min on 16 vCPUs (AMD EPYC).", "Our DFT code, DD-RSH-CAM's screened stand-in single point with band energies (8 atoms, 90 k-points, bands at 1 k-point): 2.3 min on 16 vCPUs (AMD EPYC).", "Our DFT code, r²SCAN single point, 2 runs (8 atoms): 9 s (54 k-points) and 18 s (144 k-points) on 4 vCPUs (Intel Xeon 6975P-C).", "Our DFT code, r²SCAN single point with band energies, 3 runs (8 atoms): from 12 s (96 k-points, bands at 4 k-points) to 24 s (108 k-points, bands at 4 k-points) on 4 vCPUs, summing to 55 s.", "Our DFT code, HSE06 single point (8 atoms, 90 k-points): 1.7 min on 16 vCPUs (AMD EPYC).", "Our DFT code, r²SCAN DFPT Γ-point phonons, permittivity and Born charges with their ground state (8 atoms, 96 k-points, 350-point k-mesh for the density and further k-points of its own for the field's response): 2.7 min on 16 vCPUs (Intel Xeon).", "pydefect, finite-size charge corrections, 12 runs: 2 to 3 s each on 4 vCPUs (AMD EPYC), summing to 29 s.", "Its runs, timed or not, include those on the perfect crystal, and the semilocal search for the defect's structures."]}}